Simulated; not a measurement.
{"formula": "Cu3N", "space_group": "Pm-3m", "property": "point defect", "of": {"defect": "interstitial Li"}, "method": {"name": "DD-RSH-CAM supercell at one k-point, with the atoms held where r²SCAN left them after a search in PBEsol, and corrected for its size", "program": "VASP 6.6.1, with our DFT code for the band gap and the permittivities, and pydefect 0.10.1 for the correction", "known_error": "This sort of defect wasn't checked systematically, but donors' levels deeper than 0.1 eV were 0.4 eV from measured ones on average, and anion vacancies' 0.2 eV."}, "notes": ["Charges from +1 to −1 were calculated, in a supercell of 64 atoms whose images lie 10.7 Å apart. There, at one mean-value k-point, away from Γ, VASP relaxed four defect structures with PBEsol, and then, with r²SCAN, the best at each charge that the defect held. A relaxation stops, often at its first step in the second functional, once it is predicted to gain under 4 meV more in the first or 8 meV in the second, and that gain is counted. One that runs out of steps may have up to 50 meV left. The size correction (after Kumagai and Oba) uses a static permittivity of 12.9.", "Only the nearest neighbours are listed, so longer bonds may be left out.", "A shallow level's depth isn't the hybrid's own, since the model takes its mass and permittivity from the study in r²SCAN."], "caution": "Some of these results are doubtful; see the notes after them.", "structure": {"cell": {"a": 3.788}, "sites": [["Cu", "3c", 0, 0.5, 0.5], ["N", "1b", 0.5, 0.5, 0.5]], "relaxed_in": "r²SCAN", "starting_structure": "a measured one from the Crystallography Open Database"}, "values": {"host_band_gap_eV": 1.28, "stable_charges": [1, 0], "transition_levels": [{"charges": "+1/0", "above_valence_band_eV": 1.26, "below_conduction_band_eV": 0.02, "kind": "shallow donor"}]}, "ground_state": {"method": "r²SCAN", "program": "our DFT code", "energy_above_hull_meV_per_atom": 242, "magnetic_order": "none"}, "notes_on_the_results": {"notes": ["VASP then ran DD-RSH-CAM on two of the defect's structures and on the perfect cell, with the atoms held. Those are the states that were stable in r²SCAN or might become so, and the hybrid hasn't tested any other charge. The valence-band top is the perfect cell's highest level, moved by r²SCAN's step from its k-point to the true top, and the gap of 1.3 eV is DD-RSH-CAM's by our DFT code. DD-RSH-CAM's share of exact exchange falls from 100% at short range to 8% at long range, which is the inverse of the crystal's electronic permittivity, and is half way between at 0.4 Å. In our tests DD-RSH-CAM gives Cu₂O its measured gap, but makes those of CuCl, CuBr and CuI 0.5 to 0.8 eV too wide.", "As the Fermi level rises through the gap, the defect's charge goes from +1 to 0. (+1/0) is shallow: no deeper state of its electron was found, and a hydrogen-like model with a calculated band mass of 0.22 free-electron masses binds it by roughly 0.018 eV. No negative state was found to be stable in the gap.", "Counting from the valence-band top, the study from r²SCAN's energies, in HSE06's gap of 0.9 eV, has (+1/0) shallow, about 0.018 eV from the conduction-band bottom by a hydrogen-like model.", "At a charge of +1, it has 12 Cu at 2.69 Å and 1 N at 3.28 Å.", "In DD-RSH-CAM some of the charge is in a band at a charge of 0, so that state is left out.", "These further numbers aren't settled. A state at a charge of 0 isn't counted, since some of the charge is in a band. If it is counted, then by DD-RSH-CAM's own states, at +1 and 0, (+1/0) lies 0.41 eV inside the conduction band. The energy of so spread an electron depends on the cell. At its one k-point, the perfect crystal's lowest empty level lies 0.87 eV above the conduction-band bottom, and the electron gains up to 0.16 eV by exchange with itself.", "The remaining notes are on the crystal's structure and ground state.", "Learned potentials relaxed some other structures of this formula and put them higher, and DFT didn't calculate them, so one may still be lower.", "In r²SCAN, a gap as narrow as this crystal's is often half the real one, or less."]}, "run_times": {"this_property": ["Our DFT code, r²SCAN DFPT permittivity and Born charges with their ground state (4 atoms, 500 k-points, 5,324-point k-mesh for the density and further k-points of its own for the field's response): 42 s on 4 vCPUs (AMD EPYC).", "Our DFT code, RPA@r²SCAN dielectric matrix at one q-point with its ground state (4 atoms, 2×2×2 k-mesh, 488 empty bands, 150 eV screening cutoff): 3 s on 4 vCPUs (AMD EPYC).", "Our DFT code, DD-RSH-CAM single point (4 atoms, 256 k-points): 7 s on 16 vCPUs (Intel Xeon).", "Our DFT code, DD-RSH-CAM's screened stand-in single point with band energies (4 atoms, 256 k-points, bands at 1 k-point): 10 s on 16 vCPUs (AMD EPYC).", "Our DFT code, r²SCAN single point (4 atoms, 256 k-points): 4 s on 4 vCPUs (AMD EPYC).", "Our DFT code, HSE06 single point with band energies (4 atoms, 256 k-points, bands at 1 k-point): 12 s on 16 vCPUs (AMD EPYC).", "Our DFT code, HSE06 single point (4 atoms, 256 k-points): 6 s on 16 vCPUs (AMD EPYC).", "Our DFT code, r²SCAN single point with band energies (4 atoms, 500 k-points, bands at 4 k-points): 5 s on 4 vCPUs (AMD EPYC).", "Our DFT code, r²SCAN DFPT Γ-point phonons, permittivity and Born charges with their ground state (4 atoms, 500 k-points, 5,324-point k-mesh for the density and further k-points of its own for the field's response): 89 s on 4 vCPUs (Intel Xeon).", "pydefect, finite-size charge corrections, 5 runs: 2 to 3 s each on 4 vCPUs (AMD EPYC), summing to 14 s.", "Its runs, timed or not, include those on the perfect crystal, and the semilocal search for the defect's structures."]}}